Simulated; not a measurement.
{"formula": "La2AgGa3", "space_group": "Fmmm", "property": "orbital make-up of the electronic states", "method": {"name": "r²SCAN, with Löwdin's projections of the states", "program": "our DFT code", "known_error": "In our tests on 61 crystals, our DFT code and VASP agreed within 0.05 eV on a centre and 1 point on a share nine times in ten, but another choice of orbitals often changes a share by 10 to 60% of itself, and typically moves a centre by 0.1 eV, or by 0.3 for an early metal's d and 0.7 for a metal's p."}, "notes": ["Our DFT code projects the states on free atoms' orbitals, made orthogonal by Löwdin's method, and our own script averages over energy, so counts and shares are approximate.", "A shell's centre is the mean energy of the middle 80% of its filled states, over all its element's atoms, and its marks are the means around their 10% and 90% points. Its count includes its share of the bonds, so a formally empty shell has one too.", "Energies are from the Fermi level, and states are counted down to −12 eV, or −17 for La 5d, Ga 4s and Ga 4p. A shell may have gaps between its marks, so its centre is a mean and needn't be a level. Weight in a distant band can pull a mark far out, and the centre too.", "Densities of states are of both spins, and are converged to about 5%, except beside narrow peaks and in dips. Those at the Fermi level are averaged over about 0.1 eV, so beside a steep edge they take in its tail.", "The rest of the states lies in shells that aren't named, such as most elements' outer s, or in no orbital, as between the atoms. Most metals' empty p shells aren't projected on, so their neighbours' counts and shares take in part of that weight.", "The d shell of La is wide enough to take in part of the neighbours' states, so its weight in the filled states and at the Fermi level can be too high.", "The f shell of La is empty in the free atom, so its count is mixed in from other states, and its weight in the filled states and at the Fermi level depends much on the projection."], "structure": {"cell": {"a": 8.375, "b": 8.962, "c": 15.49}, "sites": [["La", "8f", 0.25, 0.25, 0.25], ["La", "8g", 0.2393, 0, 0], ["Ag", "8i", 0, 0, 0.168], ["Ga", "8i", 0, 0, 0.338], ["Ga", "16m", 0, 0.2415, 0.4187]], "relaxed_in": "r²SCAN", "starting_structure": "a calculated one from the Alexandria database"}, "values": {"filled_shells": {"La 5d": {"electrons_per_atom": 2.0, "centre_eV": -1.92, "lower_mark_eV": -6.3, "upper_mark_eV": -0.2}, "La 4f": {"electrons_per_atom": 0.1, "centre_eV": -1.39, "lower_mark_eV": -5.0, "upper_mark_eV": -0.2}, "Ag 4d": {"electrons_per_atom": 9.7, "centre_eV": -5.2, "lower_mark_eV": -5.8, "upper_mark_eV": -4.6}, "Ga 4s": {"electrons_per_atom": 1.1, "centre_eV": -6.36, "lower_mark_eV": -8.2, "upper_mark_eV": -2.8}, "Ga 4p": {"electrons_per_atom": 2.3, "centre_eV": -1.98, "lower_mark_eV": -5.9, "upper_mark_eV": -0.4}}, "states_at_the_fermi_level_per_eV_per_atom": 0.68, "mean_states_per_eV_per_atom_in_ranges_from_the_fermi_level": {"−1.5 to 0 eV": 0.71, "−0.3 to 0 eV": 0.65, "0 to 0.3 eV": 0.53, "0 to 1.5 eV": 0.47}, "shares_at_the_fermi_level_percent": {"La 5d": 52, "Ga 4p": 37, "La 4f": 4, "Ag 4d": 2, "Ga 4s": 1, "the rest": 5}, "states_at_the_fermi_level_per_eV_per_atom_of_its_element": {"La 5d": 1.06, "La 4f": 0.088, "Ag 4d": 0.076, "Ga 4s": 0.009, "Ga 4p": 0.5}}, "ground_state": {"method": "r²SCAN", "program": "our DFT code", "energy_above_hull_meV_per_atom": 34, "magnetic_order": "none"}, "notes_on_the_results": {"notes": ["Within 1.5 eV of the Fermi level the density of states, per eV and atom and averaged over about 0.1 eV, is highest (1.02) at −0.60 eV. It stays above half of that from −1.63 to +0.13 eV, which reaches beyond those 1.5 eV. Within 1.5 eV of the Fermi level it is lowest (0.21) at +1.35 eV."]}, "run_times": {"this_property": ["Our DFT code, r²SCAN single point with density of states (12 atoms, 6×6×6 k-mesh, 12×12×12 k-mesh for the density of states): 48 s on 16 vCPUs (AMD EPYC)."]}}